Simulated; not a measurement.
{"formula": "SrLaCoMnO6", "space_group": "Cm", "property": "magnetic ground state among collinear orders", "method": {"name": "r²SCAN+U (U = 2.3 eV on Co and 1.7 eV on Mn)", "program": "dft", "known_error": "On oxides and halides with a U in our tests, it told rightly whether a magnet has a net moment or is an antiferromagnet in 158 of 184, missed measured ordered moments by 0.3 μB on average, and gave an order to 10 of 11 that really have none. Its competing phases and elements may have used any of our builds. Put on one zero, their energies agreed within 0.13 meV per atom in nine of ten, but about one magnetic run in fifty ended in another state."}, "notes": ["The moments are spins alone, and a site's is that within a sphere whose radius is about 0.4 of its atom's shortest bond.", "A label such as O3 counts that element's sites, in the structure's order.", "In our tests on oxides, the gap in r²SCAN with a U missed measured ones by 0.5 eV on average, and was about as often too wide as too narrow.", "With a U, an order of the d orbitals can distort a crystal far more than it really does."], "caution": "Some of these results are doubtful; see the notes after them.", "structure": {"cell": {"a": 9.308, "b": 5.502, "c": 5.547, "beta": 126.2}, "sites": [["Sr", "2a", 0, 0, 0], ["La", "2a", 0.4992, 0, 0.4943], ["Co", "2a", 0.2497, 0, 0.7506], ["Mn", "2a", 0.7498, 0, 0.2503], ["O", "2a", 0.0009, 0, 0.5443], ["O", "2a", 0.4989, 0, 0.9449], ["O", "4b", 0.2237, 0.2607, 0.4689], ["O", "4b", 0.2761, 0.2529, 0.0386]], "relaxed_in": "r²SCAN+U (U = 2.3 eV on Co and 1.7 eV on Mn)", "starting_structure": "a calculated one from the Alexandria database"}, "values": {"magnetic_order": "antiferromagnetic", "kind_of_order_is_decided_in_this_method": false, "net_moment_μB_per_formula_unit": 0.0, "site_moments_μB": {"Co": [2.91, -2.91], "Mn": [2.69, -2.69], "O3": [0.07, -0.07], "O4": [0.08, -0.08], "O1": [0.15, -0.15], "O2": [0.14, -0.14]}, "list_of_orders": [{"order": "parallel spins", "energy_meV_per_magnetic_atom": 0}, {"order": "the ground state's order (spins opposed in half of the Co–Mn pairs at 3.77 Å, none at 3.90 Å and half of the Co–Co pairs at 5.41 Å)", "energy_meV_per_magnetic_atom": 0.3}, {"order": "spins opposed in all of the Co–Mn pairs at 3.77 Å, none at 3.90 Å and all of the Co–Co pairs at 5.41 Å", "energy_meV_per_magnetic_atom": 22}, {"order": "Co opposed to Mn (spins opposed in all of the Co–Mn pairs at 3.77 Å, all at 3.90 Å and none of the Co–Co pairs at 5.41 Å)", "energy_meV_per_magnetic_atom": 110}]}, "ground_state": {"method": "r²SCAN+U", "program": "dft", "energy_above_hull_meV_per_atom": 0}, "notes_on_the_results": {"notes": ["The lowest orders lie so close that the rougher and the final runs rank them differently, so the kind of order isn't decided.", "By their coarse meshes of k-points, the list's energies can be several meV off.", "The crystal's relaxation began in space group F-43m with 10 atoms in the primitive cell, and didn't keep that symmetry.", "Spins are opposed in all of the Co–Mn pairs at 3.75 Å and in none at 3.77 Å. The spins form (100) layers 3.8 Å apart, two up and two down. The pairs that O bridges at over 140° are Co–O–Mn at 3.75 Å (161 to 165°), all opposed; and Co–O–Mn at 3.77 Å (162 to 166°) and 3.91 Å (168 to 169°), all parallel.", "This is the lowest state found from 14 collinear starts. The list's distances and energies, per Co or Mn atom, are from rougher runs with fewer k-points, on the structure relaxed from parallel spins. With the two compared states relaxed and with the full k-points, this state lies 0.8 meV per Co or Mn atom below parallel spins. The list leaves out further states, from +24 up.", "The electrons with a U may settle in several states, and this is the lowest that a search found in this cell. The orbitals with a U have less symmetry than the starting structure, and the atoms were free to follow. A run that starts from free atoms' orbitals, with high parallel spins, ends instead in a metal. That lies 55 meV per atom above the lowest state that a search of the orbitals finds, with both on a starting guess that a learned potential had relaxed and DFT hadn't."]}}